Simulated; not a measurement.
{"formula": "SeS", "space_group": "Fddd", "property": "surface energy and band edges", "of": {"face": "(0 1 0)", "termination": "S, with 2 Se at 1.24 Å beneath it as cut"}, "method": {"name": "r²SCAN+rVV10 on a slab, with HSE06 for the band edges that are marked so", "program": "dft", "known_error": "In our tests on ten faces, ionisation energies were on average 0.4 eV off in HSE06 and 0.8 in r²SCAN, and up to 1.1 and 1.7 too low (MgO), and seven faces' affinities 0.3 and 0.4 eV off on average, and up to 0.9 and 1.2; the surface energy is untested."}, "notes": ["Layers, chains or molecules can stay where the learned potential left them, with forces under the limit, so the outer atoms' moves are unsure.", "The cut breaks no bond between nearest neighbours.", "The slab is bare and stoichiometric. A learned potential (PET-OMat) chose its cut and starting positions, from which r²SCAN+rVV10 relaxed it, with its middle held. A reconstruction may have been missed.", "The remaining notes are on the crystal's structure and ground state.", "The gap in r²SCAN+rVV10 is typically 20 to 30% too narrow, by our tests."], "structure": {"origin_choice": 2, "cell": {"a": 5.032, "b": 11.801, "c": 19.114}, "sites": [["Se", "16g", 0.125, 0.125, 0.3066], ["S", "16f", 0.125, 0.2699, 0.125]], "relaxed_in": "r²SCAN+rVV10", "starting_structure": "a calculated one from the Alexandria database", "slab": {"atoms": 32, "thickness_A": 23.6, "surface_cell": {"a": 5.03, "b": 9.88, "gamma": 75.3}}}, "values": {"surface_energy_J_per_m2": 0.074, "ionisation_energy_eV": 5.37, "electron_affinity_eV": 4.07, "ionisation_energy_hse06_eV": 5.79, "electron_affinity_hse06_eV": 3.77, "gap_at_face_eV": 1.3, "tensile_surface_stress_averaged_over_directions_N_per_m": 0.0, "outer_atoms_move_out_from_slab_middle_A": {"S": -0.03}}, "ground_state": {"method": "r²SCAN+rVV10", "program": "dft", "energy_above_hull_meV_per_atom": 134, "magnetic_order": "none"}, "notes_on_the_results": {"notes": ["The remaining notes are on the crystal's structure and ground state.", "Another structure of this formula, one built by analogy with a form of TeSe, in space group P1, lies 92 meV per atom below the crystal."]}, "run_times": {"this_property": ["The learned potential PET-OMat, first guess at the structure, which DFT may not use (8 atoms): 10 s on 4 vCPUs (AMD EPYC).", "The learned potential PET-OMat, screening and relaxations of candidate slabs, 3 runs (at most 128 atoms): from 37 s (1 face) to 5.6 min (13 faces) on 16 vCPUs (AMD EPYC), summing to 7.0 min.", "r²SCAN+rVV10 relaxation in a fixed cell, 8 runs (cell with vacuum): from 13 s (16 atoms, 12 k-points, 5 steps) to 3.4 min (48 atoms, 4 k-points, 21 steps) on 16 vCPUs (Intel Xeon), summing to 9.6 min.", "r²SCAN+rVV10 single point, 9 runs (cell with vacuum): from 12 s (24 atoms, 16 k-points) to 47 s (48 atoms, 6 k-points) on 16 vCPUs (Intel Xeon), summing to 3.9 min.", "r²SCAN+rVV10 single point, 6 runs: from 8 s (8 atoms, 48 k-points) to 33 s (24 atoms, 6 k-points, cell with vacuum) on 4 vCPUs (Intel Xeon), summing to 1.7 min.", "r²SCAN+rVV10 single point with band energies, 4 runs (cell with vacuum): from 37 s (24 atoms, 16 k-points, bands at 29 k-points) to 80 s (48 atoms, 6 k-points, bands at 14 k-points) on 16 vCPUs (Intel Xeon), summing to 3.8 min.", "r²SCAN+rVV10 single point with band energies, 2 runs (8 atoms, bands at 1 k-point): 7 s (45 k-points) and 9 s (81 k-points) on 4 vCPUs (Intel Xeon).", "HSE06 single point with band energies (8 atoms, 81 k-points, bands at 4 k-points): 34 s on 16 vCPUs (Intel Xeon).", "HSE06 single point, 4 runs (cell with vacuum): from 21 s (16 atoms, 6 k-points) to 74 s (32 atoms, 4 k-points) on 16 vCPUs (Intel Xeon), summing to 3.4 min.", "Together these used 7.6 vCPU-hours.", "These runs were for 4 cuts of its faces together."]}}